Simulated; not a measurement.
{"formula": "Cs3Ag2CdBr9", "space_group": "P-3m1", "property": "optical response and colour of a metal", "method": {"name": "r²SCAN+rVV10", "program": "dft", "known_error": "In our tests on 21 metals, its reflectance near 633 nm missed the measured one by 4 percentage points in the median, but by 19 to 28 in copper, TiN and AuAl₂, and in an earlier test by 38 in VN."}, "notes": ["The spectrum is that of independent particles, without local fields or spin–orbit coupling. The free electrons' damping isn't calculated, but taken as 0.1 eV. The transitions between bands are smeared by 0.1 eV, and their lifetimes, which would smooth peaks and dips, are left out.", "A reflectance is a flat surface's at normal incidence, and the colour is that of its mirror reflection in daylight. They and ε are means over polarisations. The film is free-standing and has that mean ε, and the sunlight is AM1.5G. The sphere is far smaller than the wavelength, and a value for a range is a mean over photon energy. The dip is the lowest clear local minimum from 390 to 750 nm, and its place is only rough.", "The lowest plasmon is taken as the first energy at which ε₁ rises through zero with an ε₂ under 2, or under 5 if that zero is sharp. The strongest peak of energy loss can lie far higher."], "caution": "The crystal's structure or ground state is in some doubt; see the notes after the results.", "structure": {"cell": {"a": 7.653, "c": 9.383}, "sites": [["Cs", "1a", 0, 0, 0], ["Cs", "2d", "1/3", "2/3", 0.335], ["Ag", "2d", "1/3", "2/3", 0.8387], ["Cd", "1b", 0, 0, 0.5], ["Br", "3e", 0.5, 0, 0], ["Br", "6i", 0.1676, 0.8324, 0.6693]], "relaxed_in": "r²SCAN+rVV10", "starting_structure": "a calculated one from the Alexandria database"}, "values": {"unscreened_plasma_energy_of_free_electrons_eV": 1.67, "least_unscreened_plasma_energy_over_polarisations_eV": 1.46, "polarisation_of_plasmon_and_onset": "across c", "lowest_plasmon_eV": 1.6, "interband_onset_eV": null, "width_of_clear_window_above_plasmon_eV": 0.06, "reflectance_percent": {"450 nm": 6, "550 nm": 1, "633 nm": 11, "650 nm": 12}, "permittivity_at_633_nm": {"ε1": 0.53, "ε2": 1.4}, "dip_in_reflectance": {"wavelength_nm": 560, "reflectance_percent": 1}, "interband_ε2": {"0.5 eV": 21, "0.75 eV": 7.2, "1 eV": 6.3, "1.25 eV": 2.4, "1.5 eV": 1.2, "2 eV": 1.2, "3 eV": 0.25, "5 eV": 0.79}, "colour_CIELAB": {"L*": 21, "a*": 31, "b*": -12, "C*": 33}, "sunlight_absorbed_by_an_opaque_piece_percent": 73, "daylight_through_a_10_nm_film_percent": 95, "width_of_hyperbolic_range_eV": 0.0, "absorption_of_a_small_sphere_in_water_um2_per_um3": {"400 to 700 nm": 5.2, "700 to 1350 nm": 26}, "mean_interband_ε2_from_800_to_2500_nm": 6.3}, "ground_state": {"method": "r²SCAN+rVV10", "program": "dft", "energy_above_hull_meV_per_atom": 22, "magnetic_order": "none"}, "notes_on_the_results": {"notes": ["The free electrons' plasma energy is 1.67 eV (1.8 across c and 1.5 along c). The plasmon is given for light polarised across c, where the crystal conducts best. With the transitions between bands, the lowest plasmon lies at 1.60 eV, where that polarisation's ε₁ rises through zero and ε₂, with the free electrons' part, is 0.97. By axis, the lowest plasmons are: 1.60 eV across c and 1.57 eV (a zero at 0.44 eV is too damped) along c.", "Up to 8 eV, the mean ε₂ of the transitions between bands has local peaks of 1.7 at 1.8 eV and 1.3 at 4.4 eV. For light polarised across c, the ε₂ of the transitions between bands is already over 1 at 0.3 eV, the lowest energy that is looked at, so no onset is given. But it falls under 1 higher up. Counting only energies below 5 eV, it stays there longest from 2.02 eV, and that stretch ends at 4.37 eV. It stays under 1 from the plasmon up to 1.66 eV, which is a clear window of 0.06 eV, less than the transitions are smeared by.", "Between 0.5 and 5 eV, a small sphere of it in water absorbs with its most prominent peak at 1.27 eV, where its cross-section for each volume is 53 μm² per μm³ and ε is −2.8 + 2.0i. The sphere's plasmon needs ε₁ near −3.5 and a small ε₂.", "From 0.45 eV to 0.51 eV, ε₁ is negative for one polarisation and positive for another. But to count as hyperbolic it has to be larger in size than ε₂ in both, and no such range is 0.05 eV wide. Within that stretch it comes nearest at 0.48 eV, where ε is −28 + 26i across c and 1.5 + 22i along c.", "The remaining notes are on the crystal's structure and ground state.", "The ground state's Fermi level lies about 0.5 eV below a gap of about 1.5 eV, with 2 holes between them for every 15 atoms.", "By the formula's charges, there are holes on its Ag or its anions, which r²SCAN+rVV10 may spread too far. So the real crystal may have moments or a gap, as most other salts with such holes do in our calculations."]}, "run_times": {"this_property": ["r²SCAN+rVV10 single point with independent-particle optics (15 atoms, 144 k-points, 202 bands, k·p interpolation between the k-points): 49 s on 16 vCPUs (Intel Xeon)."]}}